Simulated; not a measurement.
{"formula": "LaIrAl4Si2", "space_group": "P4/mmm", "property": "Mössbauer parameters", "of": {"nucleus": "193Ir"}, "method": {"name": "r²SCAN", "program": "dft", "known_error": "These runs use's own PAW data, which differ from the ground state's."}, "notes": ["Spin–orbit coupling is left out, which can move the gradients at and beside Ir. In our tests it moved some heavy elements' by next to nothing, and Bi's in Bi₂Se₃ by over half."], "structure": {"cell": {"a": 4.261, "c": 8.056}, "sites": [["La", "1a", 0, 0, 0], ["Ir", "1b", 0, 0, 0.5], ["Al", "4i", 0, 0.5, 0.3345], ["Si", "2h", 0.5, 0.5, 0.1435]], "relaxed_in": "r²SCAN", "starting_structure": "a guess, made by putting other elements into another crystal's structure, and relaxing or resizing it with learned potentials"}, "values": {"sites": {"Ir": {"isomer_shift_mm_per_s": 0.99, "quadrupole_splitting_mm_per_s": 1.54, "Vzz_1e21_V_per_m2": 9.96, "asymmetry": 0, "Vzz_axis": "along c"}}}, "ground_state": {"method": "r²SCAN", "program": "dft", "energy_above_hull_meV_per_atom": 0, "magnetic_order": "none"}, "notes_on_the_results": {"notes": ["The parameters are for atoms at rest. Velocities are for the γ ray of 73 keV. The splitting has the sign of eQVzz, for the ground level's tabulated quadrupole moment Q of +751 mb (Stone, IAEA, INDC(NDS)-0833, 2021).", "By Löwdin's projections in the DFT code, Ir's d orbitals hold 8.25 electrons, and dxy + dx²−y² − (dxz + dyz)/2 − dz² is −0.01, with z along the axis of Vzz. These counts move charge from anions to cations, so they compare only between sites with like neighbours, and to about 0.03 electron. A positive imbalance makes Vzz more positive, but uneven p orbitals, which aren't counted, often outweigh it.", "The isomer shift is against Ir metal, from the density at the nucleus by a straight line that is fitted to the measured shifts of 7 sites. So few sites make the known error itself unsure, and five of them are complex ions, which we calculated in salts of our own choice."]}, "run_times": {"this_property": ["r²SCAN single point with electric field gradients (8 atoms, 2,700 k-points): 66 s on 4 vCPUs (Intel Xeon).", "r²SCAN single point with electric field gradients on a coarser k-mesh as a check (8 atoms, 1,280 k-points): 23 s on 4 vCPUs (Intel Xeon).", "r²SCAN single point (8 atoms, 576 k-points): 13 s on 4 vCPUs (AMD EPYC).", "Together these used 6.8 vCPU-minutes."]}}